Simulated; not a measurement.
{"formula": "Sc2Cr4Al3C3", "space_group": "C2/c", "property": "surface energy and work function", "of": {"face": "(1 1 0)", "terminations": ["Sc, with Al at 0.17 Å beneath it as cut", "CrC, with Cr at 0.52 Å beneath it as cut"]}, "method": {"name": "r²SCAN on a slab", "program": "dft", "known_error": "In our r²SCAN tests on four faces of Fe and Ni, work functions were 0.25 to 1.0 eV too low, and Fe's mean surface energy matched measurement; other magnets' are untested."}, "notes": ["The surface stress is rough: in our test on one face of a metal, it went from 0.8 to 1.9 N/m with the mesh and the thickness.", "The moments are sizes, for each element's outermost atoms, however deep those lie. Each is within a sphere whose radius is about 0.4 of its atom's shortest bond, so a change in that bond at the face changes the value by that alone.", "The slab's two sides differ, so its energy and stress are their means, and any pair of numbers is in the order of the terminations.", "The slab is bare and stoichiometric. A learned potential (PET-OMat) chose its cut and starting positions, from which r²SCAN relaxed it, with its middle held. A reconstruction may have been missed, and no other thickness was tried.", "The remaining notes are on the crystal's structure and ground state.", "r²SCAN can give a metal moments that are too large, or that the real one lacks, and can choose the wrong order."], "caution": "Some of these results are doubtful; see the notes after them.", "values": {"mean_surface_energy_J_per_m2": 2.33, "work_function_eV": [3.48, 4.16], "mean_tensile_surface_stress_averaged_over_directions_N_per_m": 0.8, "outer_atoms_move_out_from_slab_middle_A": [{"Sc": -0.18}, {"Cr": -0.13, "C": -0.19}], "moment_within_spheres_of_topmost_atoms_μB": [{"Cr": 2.28}, {"Cr": 2.22}], "their_moment_within_spheres_in_the_crystal_μB": [{"Cr": 1.38}, {"Cr": 1.38}]}, "structure": {"cell": {"a": 9.067, "b": 5.243, "c": 13.227, "beta": 103.43}, "sites": [["Sc", "8f", 0.0422, 0.0799, 0.889], ["Cr", "8f", 0.1083, 0.4057, 0.0749], ["Cr", "8f", 0.2306, 0.4213, 0.4251], ["Al", "4e", 0, 0.4258, 0.25], ["Al", "8f", 0.2456, 0.1605, 0.2508], ["C", "4c", 0.25, 0.25, 0], ["C", "8f", 0.087, 0.2614, 0.4998]], "relaxed_in": "r²SCAN", "starting_structure": "a calculated one from the Open Quantum Materials Database", "slab": {"atoms": 72, "thickness_A": 13.5, "surface_cell": {"a": 5.24, "b": 13.21, "gamma": 101.3}}}, "ground_state": {"method": "r²SCAN", "program": "dft", "energy_above_hull_meV_per_atom": 0, "magnetic_order": "antiferromagnetic"}, "notes_on_the_results": {"notes": ["The slab was started in the crystal's magnetic order, and no other was tried, but the spins of some Cr atoms near a face turned over.", "The cut breaks 23.6 Sc–Cr (2.94 to 3.11 Å), 11.8 Sc–Al (3.09 to 3.26 Å), 7.4 Cr–Cr (2.64 to 3.07 Å), 7.4 Sc–C (2.28 to 2.29 Å), 5.9 Al–Al (2.62 Å), 5.9 Cr–Al (2.70 to 2.73 Å) and 5.9 Cr–C (1.97 Å) bonds per nm², for the two new faces together.", "Another cut of this face gives 2.31 J/m², as the mean of its two sides."]}, "run_times": {"this_property": ["The learned potential PET-OMat, first guess at the structure, which DFT may not use (24 atoms): 13 s on 4 vCPUs (AMD EPYC).", "The learned potential PET-OMat, screening and relaxations of candidate slabs, 3 runs (at most 96 atoms): from 53 s (1 face) to 3.5 min (15 faces) on 16 vCPUs, summing to 5.4 min.", "r²SCAN relaxation in a fixed cell, 5 runs (spin-polarised, cell with vacuum): from 2.0 min (24 atoms, 49 k-points, 5 steps) to 15 min (72 atoms, 21 k-points, 10 steps) on 16 vCPUs (Intel Xeon), summing to 47 min.", "r²SCAN single point, 8 runs (spin-polarised): from 3.8 min (24 atoms, 121 k-points, cell with vacuum) to 14 min (72 atoms, 55 k-points, cell with vacuum) on 16 vCPUs (Intel Xeon), summing to 70 min.", "Together these used 33 vCPU-hours.", "These runs were for 5 cuts of its faces together."]}}